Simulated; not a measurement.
{"formula": "TlMo2O2Cl7", "space_group": "Pmmn", "property": "phonon spectrum", "method": {"name": "harmonic phonons by finite displacements in r²SCAN+U+rVV10", "program": "The DFT code for the forces and phonopy 4.13 for the interpolation, with our own scripts for the force constants and sums", "known_error": "In our tests of r²SCAN on magnetic insulators, mostly with a U, the highest optical frequency at Γ, without any longitudinal shift, was typically 1% from the measured one and at worst 35% (17 crystals), and the entropy, which lacks the spins' part, up to 22% too low (4)."}, "notes": ["The force constants are from frozen waves at 8 distinct wavevectors, on a superlattice that is at least 13 Å across.", "Its magnetic state has less symmetry than its space group, as has any distortion that comes with it, which can split modes, and where it makes two kinds of one named point, the softer is listed.", "The LO–TO splitting is from Born charges and ε∞ found by perturbation theory with PBEsol+U, on the crystal as relaxed in PBEsol+U, with a U of 4.38 eV on Mo, so the longitudinal modes and the highest frequency are less sure than the rest.", "The optical frequencies at Γ are without the shift of the longitudinal modes.", "The sums over the modes are given whether or not the crystal survives to each temperature, and leave out anharmonicity, thermal expansion and the spins' part.", "An instability between the calculated wavevectors could be missed, as could a weak one to a uniform strain.", "The Debye temperature is that of a Debye spectrum with the same mean frequency, and can lie far from the usual one, which rests on the sound waves.", "The dispersion's lines are in the reciprocal axes of the conventional cell, and run from Γ up to the wave that doubles the primitive cell. A point with * is interpolated, which is least sure for the lowest branches, and can make a real mode imaginary. At ζ = 0 the longitudinal modes have their shift for that direction. The moments make some equivalent directions unlike. Each line is only one of those, and its indices don't say which.", "Wavevectors q are in the reciprocal axes of the conventional cell.", "The vibrations are calculated without spin–orbit coupling, which can shift them with such heavy atoms.", "The remaining notes are on the crystal's structure and ground state.", "r²SCAN+U+rVV10 can choose the wrong magnetic order, or give one to a crystal that really has none.", "A U can give moments to a compound with one d electron that really has none, as it does the metal SrVO₃, and VO₂, whose ions really pair."], "caution": "The crystal's structure or ground state is in some doubt; see the notes after the results.", "structure": {"origin_choice": 2, "cell": {"a": 6.894, "b": 9.517, "c": 8.813}, "sites": [["Tl", "2a", 0.25, 0.25, 0.0502], ["Mo", "4e", 0.25, 0.5659, 0.6777], ["O", "4e", 0.25, 0.0075, 0.5076], ["Cl", "2b", 0.25, 0.75, 0.9076], ["Cl", "4f", 0.5097, 0.25, 0.3996], ["Cl", "8g", 0.0085, 0.0559, 0.8061]], "relaxed_in": "r²SCAN+U+rVV10 (U = 2.7 eV on Mo)", "starting_structure": "a calculated one from the Materials Project"}, "values": {"has_imaginary_modes": false, "highest_frequency_cm-1": 1051, "optical_frequencies_at_gamma_cm-1": [27, 28, 30, 33, 34, 38, 39, 46, 52, 53, 54, 64, 65, 70, 74, 82, 83, 88, 93, 97, 99, 108, 111, 111, 115, 119, 129, 130, 134, 162, 162, 164, 171, 176, 186, 186, 187, 190, 190, 203, 205, 209, 210, 212, 220, 240, 245, 247, 248, 255, 262, 273, 281, 283, 285, 310, 315, 338, 347, 356, 360, 360, 368, 383, 385, 1025, 1030, 1034, 1036], "highest_longitudinal_frequency_at_gamma_cm-1": 1051, "frequencies_at_zone_boundary_cm-1": {"q = (0, 0, 1/2)": [21, 22, 25, 28, 31, 32, 32, 34, 35, 38, 44, 49, 53, 56, 59, 62, 65, 69, 73, 87, 96, 97, 99, 102, 104, 108, 108, 118, 120, 129, 129, 133, 159, 164, 164, 172, 182, 183, 185, 188, 188, 192, 202, 204, 208, 210, 217, 221, 240, 245, 248, 249, 254, 262, 274, 281, 282, 283, 311, 315, 338, 346, 356, 361, 362, 364, 385, 393, 1025, 1030, 1037, 1049], "q = (0, 1/2, 0)": [22, 22, 23, 23, 32, 32, 39, 39, 45, 45, 52, 52, 55, 55, 64, 64, 68, 68, 81, 81, 90, 90, 92, 92, 104, 104, 111, 111, 130, 130, 131, 131, 164, 164, 168, 168, 179, 179, 185, 185, 191, 191, 204, 204, 209, 209, 215, 215, 247, 247, 251, 251, 252, 252, 279, 279, 294, 294, 313, 313, 346, 346, 359, 359, 371, 371, 382, 382, 1030, 1030, 1034, 1034], "q = (1/2, 0, 1/2)": [24, 25, 27, 27, 32, 32, 37, 37, 49, 49, 53, 53, 65, 65, 67, 68, 71, 71, 91, 91, 96, 96, 97, 97, 107, 107, 116, 116, 124, 124, 129, 129, 156, 156, 162, 162, 176, 176, 190, 190, 190, 190, 203, 203, 209, 209, 219, 219, 243, 243, 249, 249, 255, 255, 280, 280, 285, 285, 308, 308, 347, 347, 356, 356, 366, 366, 384, 384, 1027, 1027, 1035, 1035], "q = (1/2, 0, 0)": [25, 25, 30, 30, 36, 36, 39, 39, 53, 53, 54, 54, 59, 59, 59, 59, 72, 72, 90, 90, 97, 97, 100, 100, 104, 104, 118, 118, 125, 125, 130, 130, 156, 156, 162, 162, 177, 177, 189, 189, 191, 191, 204, 204, 210, 210, 218, 218, 243, 243, 248, 248, 255, 255, 280, 280, 285, 285, 308, 308, 349, 349, 354, 354, 375, 375, 380, 380, 1027, 1027, 1034, 1034], "q = (0, 1/2, 1/2)": [25, 25, 26, 26, 31, 31, 38, 38, 48, 48, 50, 50, 58, 58, 58, 58, 64, 64, 83, 83, 92, 92, 93, 93, 99, 99, 116, 116, 129, 129, 131, 131, 164, 164, 169, 169, 180, 180, 185, 185, 191, 191, 204, 204, 209, 209, 217, 217, 246, 246, 251, 251, 252, 252, 279, 279, 288, 288, 312, 312, 348, 348, 356, 356, 368, 368, 383, 383, 1032, 1032, 1035, 1035], "q = (1/2, 1/2, 0)": [26, 26, 28, 28, 35, 35, 44, 44, 52, 52, 53, 53, 65, 65, 65, 65, 75, 75, 84, 84, 91, 91, 99, 99, 100, 100, 119, 119, 126, 126, 131, 131, 159, 159, 160, 160, 176, 176, 189, 189, 190, 190, 205, 205, 210, 210, 216, 216, 244, 244, 245, 245, 258, 258, 280, 280, 288, 288, 308, 308, 358, 358, 359, 359, 371, 371, 373, 373, 1028, 1028, 1033, 1033], "q = (1/2, 1/2, 1/2)": [26, 26, 31, 31, 33, 33, 45, 45, 49, 49, 58, 58, 63, 63, 67, 67, 71, 71, 86, 86, 92, 92, 97, 97, 101, 101, 116, 116, 126, 126, 132, 132, 160, 160, 160, 160, 175, 175, 189, 189, 191, 191, 204, 204, 210, 210, 217, 217, 245, 245, 245, 245, 258, 258, 280, 280, 288, 288, 308, 308, 355, 355, 356, 356, 370, 370, 375, 375, 1029, 1029, 1033, 1033]}, "dispersion_cm-1": {"(ζ, 0, 0)": {"ζ = 0": [0, 0, 0, 27, 28, 30, 34, 38, 39, 43, 46, 52, 53, 54, 65, 65, 70, 74, 82, 83, 88, 93, 97, 99, 108, 111, 112, 115, 119, 129, 130, 134, 161, 162, 164, 171, 176, 186, 187, 189, 190, 190, 203, 205, 209, 212, 212, 220, 240, 245, 247, 248, 255, 262, 274, 281, 283, 285, 310, 315, 338, 347, 360, 360, 368, 380, 383, 385, 1025, 1030, 1034, 1036], "ζ = 1/4*": [16, 19, 28, 29, 30, 31, 33, 42, 47, 49, 50, 50, 53, 59, 62, 66, 68, 71, 85, 88, 93, 94, 99, 101, 104, 107, 116, 116, 121, 128, 130, 133, 159, 159, 162, 167, 175, 182, 189, 189, 189, 190, 203, 204, 210, 210, 216, 219, 240, 246, 247, 249, 252, 260, 280, 280, 282, 284, 309, 313, 342, 349, 357, 358, 372, 379, 380, 383, 1026, 1029, 1034, 1035], "ζ = 1/2": [25, 25, 30, 30, 36, 36, 39, 39, 53, 53, 54, 54, 59, 59, 59, 59, 72, 72, 90, 90, 97, 97, 100, 100, 104, 104, 118, 118, 125, 125, 130, 130, 156, 156, 162, 162, 177, 177, 189, 189, 191, 191, 204, 204, 210, 210, 218, 218, 243, 243, 248, 248, 255, 255, 280, 280, 285, 285, 308, 308, 349, 349, 354, 354, 375, 375, 380, 380, 1027, 1027, 1034, 1034]}, "(0, ζ, 0)": {"ζ = 0": [0, 0, 0, 28, 30, 31, 33, 34, 39, 44, 46, 52, 53, 54, 63, 65, 70, 74, 83, 83, 88, 93, 97, 99, 108, 111, 111, 115, 119, 129, 130, 134, 162, 164, 164, 171, 176, 186, 186, 187, 190, 191, 203, 205, 209, 210, 212, 220, 240, 245, 247, 252, 255, 262, 273, 283, 285, 300, 310, 315, 338, 347, 356, 360, 368, 377, 383, 385, 1028, 1030, 1034, 1036], "ζ = 1/4*": [12, 13, 22, 27, 31, 31, 34, 36, 45, 45, 47, 49, 52, 57, 64, 65, 68, 72, 81, 86, 88, 90, 92, 97, 106, 108, 111, 113, 125, 129, 131, 132, 163, 164, 165, 170, 176, 183, 186, 186, 190, 191, 203, 204, 209, 209, 213, 219, 242, 247, 248, 251, 254, 259, 276, 282, 288, 298, 311, 314, 340, 348, 355, 364, 366, 376, 383, 383, 1029, 1030, 1034, 1036], "ζ = 1/2": [22, 22, 23, 23, 32, 32, 39, 39, 45, 45, 52, 52, 55, 55, 64, 64, 68, 68, 81, 81, 90, 90, 92, 92, 104, 104, 111, 111, 130, 130, 131, 131, 164, 164, 168, 168, 179, 179, 185, 185, 191, 191, 204, 204, 209, 209, 215, 215, 247, 247, 251, 251, 252, 252, 279, 279, 294, 294, 313, 313, 346, 346, 359, 359, 371, 371, 382, 382, 1030, 1030, 1034, 1034]}, "(0, 0, ζ)": {"ζ = 0": [0, 0, 0, 27, 28, 30, 33, 34, 38, 39, 46, 53, 54, 58, 63, 65, 70, 74, 82, 83, 88, 93, 97, 99, 108, 111, 111, 115, 119, 129, 130, 134, 161, 162, 164, 172, 176, 186, 187, 187, 190, 190, 203, 205, 209, 210, 212, 226, 240, 245, 247, 248, 255, 262, 273, 281, 283, 285, 310, 315, 338, 347, 356, 360, 360, 368, 385, 394, 1025, 1030, 1036, 1051], "ζ = 1/4*": [13, 15, 21, 28, 28, 30, 32, 34, 36, 41, 44, 51, 52, 57, 58, 67, 70, 71, 73, 85, 95, 96, 98, 99, 106, 109, 110, 117, 119, 129, 130, 134, 160, 164, 164, 172, 178, 185, 186, 187, 189, 191, 203, 205, 208, 210, 214, 225, 240, 245, 248, 248, 255, 262, 274, 281, 282, 284, 311, 315, 338, 346, 357, 358, 363, 366, 385, 394, 1025, 1030, 1037, 1050], "ζ = 1/2": [21, 22, 25, 28, 31, 32, 32, 34, 35, 38, 44, 49, 53, 56, 59, 62, 65, 69, 73, 87, 96, 97, 99, 102, 104, 108, 108, 118, 120, 129, 129, 133, 159, 164, 164, 172, 182, 183, 185, 188, 188, 192, 202, 204, 208, 210, 217, 221, 240, 245, 248, 249, 254, 262, 274, 281, 282, 283, 311, 315, 338, 346, 356, 361, 362, 364, 385, 393, 1025, 1030, 1037, 1049]}}, "density_of_states": {"bin_width_cm-1": 100, "percent_of_modes": [33, 25, 22, 14, 0, 0, 0, 0, 0, 0, 6]}, "mean_frequency_cm-1": 217, "mean_frequency_by_element_cm-1": {"Tl": 34, "Mo": 213, "O": 432, "Cl": 183}, "debye_temperature_of_the_mean_frequency_K": 417, "widest_gap_cm-1": 631, "branch_groups": [{"branches": 32, "range_cm-1": [0, 134], "kinetic_energy_percent": {"Cl": 56, "Tl": 19, "Mo": 19}}, {"branches": 10, "range_cm-1": [156, 192], "kinetic_energy_percent": {"Cl": 82, "Mo": 13}}, {"branches": 6, "range_cm-1": [202, 226], "kinetic_energy_percent": {"Cl": 46, "O": 43, "Mo": 10}}, {"branches": 6, "range_cm-1": [239, 262], "kinetic_energy_percent": {"O": 48, "Cl": 46}}, {"branches": 4, "range_cm-1": [273, 300], "kinetic_energy_percent": {"Cl": 79, "Mo": 16}}, {"branches": 2, "range_cm-1": [307, 315], "kinetic_energy_percent": {"Cl": 84, "Mo": 13}}, {"branches": 8, "range_cm-1": [338, 394], "kinetic_energy_percent": {"Cl": 71, "Mo": 29}}, {"branches": 4, "range_cm-1": [1025, 1051], "kinetic_energy_percent": {"O": 86, "Mo": 14}}], "zero_point_energy_meV_per_atom": 40.4, "vibrational_free_energy_meV_per_atom": {"50 K": 39, "100 K": 33, "200 K": 11, "298 K": -21, "600 K": -160, "1000 K": -402}, "vibrational_entropy_J_per_K_mol_atoms": {"50 K": 6.6, "100 K": 14.7, "200 K": 27.0, "298 K": 35.5, "600 K": 51.7, "1000 K": 64.1}, "isochoric_heat_capacity_J_per_K_mol_atoms": {"50 K": 8.6, "100 K": 14.8, "200 K": 20.3, "298 K": 22.1, "600 K": 24.0, "1000 K": 24.6}, "isochoric_specific_heat_at_298_K_J_per_g_K": 0.393, "mean_on_site_force_constant_N_per_m": {"Tl": 17, "Mo": 518, "O": 316, "Cl": 93}, "rms_displacement_along_one_axis_at_298_K_Å": {"Tl": 0.205, "Mo": 0.131, "O": 0.172, "Cl": 0.162}, "rms_displacement_along_one_axis_at_0_K_Å": {"Tl": 0.052, "Mo": 0.043, "O": 0.075, "Cl": 0.064}, "rms_displacement_by_axis_at_298_K_Å": {"Tl": {"a": 0.202, "b": 0.222, "c": 0.191}, "Mo": {"a": 0.131, "b": 0.118, "c": 0.144}, "O": {"a": 0.196, "b": 0.163, "c": 0.154}, "Cl": {"a": 0.15, "b": 0.158, "c": 0.176}}}, "ground_state": {"method": "r²SCAN+U+rVV10", "program": "dft", "energy_above_hull_meV_per_atom": 34, "magnetic_order": "antiferromagnetic"}, "notes_on_the_results": {"notes": ["The zone's boundary is listed only where a wave doubles the cell. The softest mode there has 84% of its kinetic energy on Tl and 11% on Cl, and moves the atoms mostly along b. Tl moves furthest.", "The forces are those of its calculated antiferromagnetic order at 0 K.", "The remaining notes are on the crystal's structure and ground state.", "A U works against bonds between atoms of Mo or W, and favours moments in their place. In this crystal, atoms of Mo or W have moments, and their polyhedra share edges or faces. Not all such neighbours really bond. But if these do, their moments, their couplings and the gap may be false, and a form with shorter bonds may be more stable. An oxide may also seem much more stable than it is: of 36 with such moments, the U lowered the energy above the hull in 28, and by over 100 meV per atom in 11.", "The gap in r²SCAN+U+rVV10 may be too narrow, but a U on Mo or W can also open a gap in a crystal that is really a metal."]}, "run_times": {"this_property": ["r²SCAN+U+rVV10 single point, 173 runs (spin-polarised): from 49 s (48 atoms, 32 k-points) to 3.3 min (96 atoms, 16 k-points) on 16 vCPUs, summing to 5.6 h.", "PBEsol+U single point, 2 runs (48 atoms, 8 k-points, spin-polarised): 13 to 14 s each on 16 vCPUs.", "PBEsol+U search for the lowest filling of the orbitals (48 atoms, 4 k-points, spin-polarised, light settings): 2.3 min on 4 vCPUs (AMD EPYC).", "PBEsol+U relaxation, 3 runs (48 atoms, spin-polarised): from 18 s (8 k-points, 2 steps) to 79 s (8 k-points, 12 steps) on 16 vCPUs (AMD EPYC), summing to 2.0 min.", "PBEsol+U single point with band energies, 3 runs (48 atoms, 36 k-points, spin-polarised): from 35 s (bands at 10 k-points) to 84 s (bands at 38 k-points) on 16 vCPUs (AMD EPYC), summing to 3.3 min.", "PBEsol+U DFPT permittivity and Born charges with their ground state (48 atoms, 18 k-points, further k-points of its own for the field's response, spin-polarised): 1.9 min on 16 vCPUs (AMD EPYC).", "phonopy, phonon spectrum and thermal properties from given force constants (24 atoms): 7 s on 4 vCPUs (AMD EPYC).", "phonopy, phonon density of states from given force constants (24 atoms): 3 s on 4 vCPUs (AMD EPYC).", "phonopy, phonon dispersion from given force constants (24 atoms): 2 s on 4 vCPUs (AMD EPYC).", "Together these used 92 vCPU-hours."]}}